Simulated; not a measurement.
{"formula": "GaSnIrS2", "space_group": "Cm", "property": "Raman spectrum", "method": {"name": "harmonic modes at Γ, from force constants, Born charges and Raman tensors by perturbation theory in r²SCAN, with Placzek's formula for a powder's areas at 532 nm and 300 K, off resonance", "program": "The DFT code, with our own scripts for the modes, their symmetries and their areas", "known_error": "In our tests on 40 insulators, half of 110 measured Raman lines were met within 1.4%, and nine in ten within 7%; the line of largest area was the one that is measured strongest in 8 of 10 crystals (whose spectra we took from memory), and no efficiency was set against a measured one."}, "notes": ["Strongest means of largest area. Widths aren't calculated, and a narrow line may stand taller.", "Only a few kinds of bond are examined in naming a mode's motion, so it may also stretch others.", "Stability away from Γ wasn't calculated.", "The values leave out spin–orbit coupling."], "caution": "Some of these results are doubtful; see the notes after them.", "values": {"lines_allowed_by_symmetry": 12, "strongest_line_cm-1": 197, "strongest_line_percent_of_area": 27, "strongest_line_efficiency_1e-9_per_cm_per_sr": 4200, "total_efficiency_1e-9_per_cm_per_sr": 16000, "lines": [{"frequency_cm-1": 105, "symmetry": "A″", "area_percent_of_strongest": 2, "kinetic_energy_and_motion": "Ga 72%"}, {"frequency_cm-1": 139, "symmetry": "A′", "area_percent_of_strongest": 4, "kinetic_energy_and_motion": "Sn 68%, Ir 23%"}, {"frequency_cm-1": 150, "symmetry": "A′", "area_percent_of_strongest": 9, "kinetic_energy_and_motion": "Ga 75%"}, {"frequency_cm-1": 197, "symmetry": "A′", "area_percent_of_strongest": 100, "kinetic_energy_and_motion": "Sn 48%, Ir 43%"}, {"frequency_cm-1": 200, "symmetry": "A″", "area_percent_of_strongest": 31, "kinetic_energy_and_motion": "S 73%, Sn 17%; stretches Ga–S and Ir–S"}, {"frequency_cm-1": 214, "symmetry": "A″", "area_percent_of_strongest": 11, "kinetic_energy_and_motion": "Sn 43%, Ir 34%, S 21%"}, {"frequency_cm-1": 235, "symmetry": "A′", "area_percent_of_strongest": 67, "kinetic_energy_and_motion": "Ga 42%, Ir 34%, S 22%"}, {"frequency_cm-1": 247, "symmetry": "A″", "area_percent_of_strongest": 28, "kinetic_energy_and_motion": "S 86%; stretches Ir–S"}, {"frequency_cm-1": 274, "symmetry": "A′", "area_percent_of_strongest": 12, "kinetic_energy_and_motion": "S 76%; stretches Ga–S"}, {"frequency_cm-1": 312, "symmetry": "A′", "area_percent_of_strongest": 14, "kinetic_energy_and_motion": "S 89%"}, {"frequency_cm-1": 334, "symmetry": "A′", "area_percent_of_strongest": 55, "kinetic_energy_and_motion": "S 86%; stretches Ir–S"}, {"frequency_cm-1": 344, "symmetry": "A′", "area_percent_of_strongest": 38, "kinetic_energy_and_motion": "S 81%, Ga 18%; stretches Ga–S and Ir–S"}], "optical_modes_by_where_symmetry_allows_them": {"Raman and infrared": "8A′ + 4A″"}, "mean_electronic_permittivity": 11.47}, "structure": {"cell": {"a": 10.535, "b": 3.922, "c": 5.101, "beta": 108.94}, "sites": [["Ga", "2a", 0, 0, 0], ["Sn", "2a", 0.3421, 0, 0.4406], ["Ir", "2a", 0.7737, 0, 0.6862], ["S", "2a", 0.2074, 0, 0.926], ["S", "2a", 0.5556, 0, 0.3176]], "relaxed_in": "r²SCAN", "starting_structure": "a calculated one from the Alexandria database"}, "ground_state": {"method": "r²SCAN", "program": "dft", "energy_above_hull_meV_per_atom": 76, "magnetic_order": "none"}, "notes_on_the_results": {"notes": ["The line at 235 cm⁻¹ is 67% as strong as the strongest, so the calculation's error could make them change places.", "In the vibration at 197 cm⁻¹, with the largest move of an atom taken as 0.1 Å, the first-order changes of length include +0.03 Å for Ir–Ga (2.40 Å long), +0.01 to +0.05 Å for Ir–S (2.45 to 2.53 Å long, and changing most at 2.53), +0.01 to +0.02 Å for Sn–S (2.52 to 2.55 Å long) and −0.11 Å for Ir–Sn (2.55 Å long).", "For the three strongest lines, the sites with at least 15% of the kinetic energy are: Sn (48%) and Ir (43%) in the A′ line at 197 cm⁻¹; Ga (42%) and Ir (34%) in the A′ line at 235 cm⁻¹; S2 (78%) in the A′ line at 334 cm⁻¹. An element's sites are numbered in the structure's order.", "With a least direct gap of only 0.96 eV in r²SCAN, the Raman strengths are rough, and in our test a gap of 1.2 eV gave ZnO the wrong strongest line. They grow fast as a gap narrows, so any error in the gap shows in them, and a laser of 2.33 eV that is near the real gap, or above it, gives other strengths, by resonance.", "Polar modes are given at their transverse frequencies, with only the Raman area that is scattered within about 15 cm⁻¹ of those. Their longitudinal and oblique waves scatter at other frequencies, up to 360 cm⁻¹, and are left out of the lines, the total and the shares.", "The remaining notes are on the crystal's structure and ground state.", "At its size, the gap in r²SCAN is typically 20 to 40% too narrow, by our tests, and can be under half the real one."]}, "run_times": {"this_property": ["r²SCAN DFPT Γ-point phonons, permittivity and Born charges with their ground state (5 atoms, 243 k-points, 825-point k-mesh for the density and further k-points of its own for the field's response): 68 s on 16 vCPUs (Intel Xeon).", "r²SCAN DFPT Raman tensors and χ⁽²⁾ with their ground state (5 atoms, 180 k-points, 2,156-point k-mesh for the density and further k-points of its own for the field's response): 11 min on 16 vCPUs (Intel Xeon).", "Together these used 3.1 vCPU-hours."]}}